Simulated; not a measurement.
{"formula": "Li6Sn4O11", "space_group": "P-1", "property": "electric field gradients and quadrupole couplings", "method": {"name": "r²SCAN", "program": "dft", "known_error": "In our tests on 74 crystals, 83 quadrupole couplings of various elements lay typically 10% from the measured ones, and within 25% four times in five, though small ones can be far off."}, "notes": ["The gradients are for atoms at rest. Vzz is the tensor's principal value of largest size. A coupling is the size of eQVzz/h, for the isotope's tabulated quadrupole moment Q (Stone, IAEA, INDC(NDS)-0833, 2021). A site's number counts its element's sites in the structure's order.", "Spin–orbit coupling is left out, which can move the gradients at and beside Sn. In our tests it moved some heavy elements' by next to nothing, and Bi's in Bi₂Se₃ by over half.", "The remaining notes are on the crystal's structure and ground state.", "The gap in r²SCAN is typically 20 to 30% too narrow, by our tests."], "caution": "Some of these results are doubtful; see the notes after them.", "structure": {"cell": {"a": 5.261, "b": 5.491, "c": 7.917, "alpha": 98.79, "beta": 90.28, "gamma": 94.73}, "sites": [["Li", "2i", 0.0867, 0.2797, 0.5819], ["Li", "2i", 0.1654, 0.8528, 0.7371], ["Li", "2i", 0.187, 0.346, 0.9491], ["Sn", "2i", 0.3048, 0.9097, 0.1377], ["Sn", "2i", 0.4037, 0.4633, 0.3164], ["O", "1a", 0, 0, 0], ["O", "2i", 0.1189, 0.5831, 0.176], ["O", "2i", 0.1838, 0.1376, 0.3421], ["O", "2i", 0.277, 0.6045, 0.5521], ["O", "2i", 0.3916, 0.226, 0.7507], ["O", "2i", 0.4654, 0.7722, 0.8993]], "relaxed_in": "r²SCAN", "starting_structure": "a calculated one from the Open Quantum Materials Database"}, "values": {"sites": {"Li1": {"Vzz_1e21_V_per_m2": -0.097, "asymmetry": 0.56, "Vzz_axis": "at 77° to its shortest bond (to O)", "isotope": "7Li", "quadrupole_coupling_size_MHz": 0.094, "highest_NQR_line_MHz": 0.049}, "Li2": {"Vzz_1e21_V_per_m2": 0.187, "asymmetry": 0.29, "Vzz_axis": "at 87° to its shortest bond (to O)", "isotope": "7Li", "quadrupole_coupling_size_MHz": 0.181, "highest_NQR_line_MHz": 0.092}, "Li3": {"Vzz_1e21_V_per_m2": -0.2, "asymmetry": 0.66, "Vzz_axis": "towards a neighbouring O", "isotope": "7Li", "quadrupole_coupling_size_MHz": 0.194, "highest_NQR_line_MHz": 0.104}, "Sn1": {"Vzz_1e21_V_per_m2": -4.78, "asymmetry": 0.78}, "Sn2": {"Vzz_1e21_V_per_m2": 5.18, "asymmetry": 0.35}, "O1": {"Vzz_1e21_V_per_m2": 10.3, "asymmetry": 0.21, "isotope": "17O", "quadrupole_coupling_size_MHz": 6.36, "highest_NQR_line_MHz": 1.89}, "O2": {"Vzz_1e21_V_per_m2": 5.24, "asymmetry": 0.97, "isotope": "17O", "quadrupole_coupling_size_MHz": 3.24, "highest_NQR_line_MHz": 0.861}, "O3": {"Vzz_1e21_V_per_m2": -7.75, "asymmetry": 0.53, "isotope": "17O", "quadrupole_coupling_size_MHz": 4.8, "highest_NQR_line_MHz": 1.37}, "O4": {"Vzz_1e21_V_per_m2": -6.84, "asymmetry": 0.64, "isotope": "17O", "quadrupole_coupling_size_MHz": 4.24, "highest_NQR_line_MHz": 1.19}, "O5": {"Vzz_1e21_V_per_m2": -7.06, "asymmetry": 0.48, "isotope": "17O", "quadrupole_coupling_size_MHz": 4.37, "highest_NQR_line_MHz": 1.26}, "O6": {"Vzz_1e21_V_per_m2": -6.9, "asymmetry": 0.58, "isotope": "17O", "quadrupole_coupling_size_MHz": 4.27, "highest_NQR_line_MHz": 1.21}}}, "ground_state": {"method": "r²SCAN", "program": "dft", "energy_above_hull_meV_per_atom": 41, "magnetic_order": "none"}, "notes_on_the_results": {"notes": ["Where the asymmetry is near 1, Vzz's sign and axis say little.", "The remaining notes are on the crystal's structure and ground state.", "The crystal's relaxation began in space group P1 with 21 atoms in the primitive cell, and ended within 0.03 Å of the higher symmetry of space group P-1."]}, "run_times": {"this_property": ["r²SCAN single point with electric field gradients (21 atoms, 192 k-points): 28 s on 16 vCPUs (Intel Xeon)."]}}